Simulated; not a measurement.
{"formula": "Sr3PbBr6Cl2", "space_group": "C2/m", "property": "refractive index and optical absorption", "method": {"name": "r²SCAN+rVV10 by independent particles, moved to HSE06's gap, without excitons, local fields, phonons or spin–orbit coupling", "program": "dft", "known_error": "In our tests on 54 crystals with direct gaps over 1.2 eV, it missed the refractive index measured below the gap by 3% on average, while Abbe numbers were about a quarter too high, and absorption near the edge was often only half the measured."}, "notes": ["If p, d or f levels of Pb form a band edge, spin–orbit coupling mixes them, which can shrink the spread between polarisations.", "The onsets share the error of HSE06's gap. In our tests on ten halides of Tl or Pb, HSE06 without spin–orbit coupling missed the measured gap by 0.3 eV on average, either way.", "In our tests on five halides of Tl or Pb, HSE06's gap with the coupling was 0.4 to 1.0 eV narrower than the measured one.", "Coordinates of k are in the reciprocal axes of the conventional cell.", "The remaining notes are on the crystal's structure and ground state.", "Without spin–orbit coupling, the gap in r²SCAN+rVV10 of a halide of Tl or Pb is typically about 10% too narrow.", "With spin–orbit coupling a gap in r²SCAN+rVV10 is usually too narrow, so it needn't be nearer the real one than the gap without."], "caution": "Some of these results are doubtful; see the notes after them.", "values": {"refractive_index_at_long_wavelengths": 1.83, "electronic_permittivity": 3.33, "refractive_index_at_589_nm": 1.87, "refractive_index_at_589_nm_by_polarisation": {"at 20° from c": 1.84, "at 16° from a": 1.89, "along b": 1.89}, "birefringence_at_long_wavelengths": 0.046, "birefringence_at_589_nm": 0.051, "abbe_number": 25, "onset_of_direct_absorption_at_1_per_μm_eV": 4.82, "onset_above_band_gap_eV": 0.13, "onset_of_direct_absorption_at_10_per_μm_eV": 5.04, "direct_absorption_at_589_nm_per_μm": 0, "efficiency_of_an_ideal_solar_cell_0.5_μm_thick_by_direct_absorption_percent": 0.0}, "structure": {"cell": {"a": 15.092, "b": 8.866, "c": 6.349, "beta": 94.26}, "sites": [["Sr", "2a", 0, 0, 0], ["Sr", "4f", 0.25, 0.25, 0.5], ["Pb", "2d", 0, 0.5, 0.5], ["Br", "4i", 0.3406, 0, 0.7586], ["Br", "8j", 0.0895, 0.25, 0.7611], ["Cl", "4i", 0.1662, 0, 0.2651]], "relaxed_in": "r²SCAN+rVV10", "starting_structure": "a calculated one from the Alexandria database"}, "ground_state": {"method": "r²SCAN+rVV10", "program": "dft", "energy_above_hull_meV_per_atom": 86, "magnetic_order": "none"}, "notes_on_the_results": {"notes": ["Every transition is moved up by 0.49 eV, which makes the least direct gap 4.78 eV, as in HSE06. The band gap in HSE06 is 4.69 eV, and without phonons nothing is absorbed between the two.", "The transition across r²SCAN+rVV10's least direct gap, at the zone-boundary point k = (1, 0, −0.5), is allowed: its Kane energy 2|p|²/m is 1.15 eV, as a mean over polarisations.", "Some polarisation reaches 1 per μm at 4.78 eV, and at 5.04 eV all of them do, a spread of 0.26 eV. The first polarisation lies at 38° from a and the last along b, 90° apart.", "Up to 12 eV, the mean ε₂, smoothed by 0.1 eV, has peaks of 3.2 at 5.5 eV, 5.2 at 6.5 eV and 3.7 at 7.7 eV.", "Spin–orbit coupling, which is left out, narrows the least direct gap by 0.71 eV, and may move the onsets by as much."]}, "run_times": {"this_property": ["HSE06 single point with band energies (12 atoms, 18 k-points, bands at 4 k-points): 19 s on 16 vCPUs (Intel Xeon).", "r²SCAN+rVV10 single point with independent-particle optics (12 atoms, 48 k-points, 12-point k-mesh for the optics, 138 bands, k·p interpolation between the k-points): 1.8 min on 4 vCPUs (Intel Xeon).", "r²SCAN+rVV10 single point with independent-particle optics (12 atoms, 48 k-points, 1 k-point for the optics, 49 empty bands): 59 s on 4 vCPUs (Intel Xeon).", "Together these used 16 vCPU-minutes."]}}